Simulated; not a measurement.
{"formula": "Y4.5Zr1.5FeSb2", "space_group": "P-62m", "property": "random alloy", "of": {"alloy": "(Y1-xZrx)6FeSb2", "x": 0.25}, "method": {"name": "r²SCAN+rVV10 on a special quasirandom cell of 36 atoms, at 0 K and without the entropy of mixing", "program": "The DFT code, and icet 4.0 for the arrangement", "known_error": "We have no test on such alloys, and in our tests on eight alloys of two metals, the mixing energy missed the measured or fitted one by 17 meV per atom on average, and by 48 in Cu–Au."}, "notes": ["In our tests on metals, r²SCAN made strong magnets' moments 14% too large on average, and gave moments to many that have no magnetic order, which can also shift a mixing energy.", "Without a U, r²SCAN's gap in a compound with moments on an open d shell can be several times too narrow, or missing.", "Zr is spread evenly over 2 kinds of site, though real atoms may prefer one.", "r²SCAN puts the magnetic metals Cr, Fe and Co too low in energy beside many of their compounds, so one that has been made can seem unstable, most of all where that element is among its competing phases. In our tests, the formation energies of CoSb, Co₂P, Zr₂Co, HfCo₂, FeGe, FeSi and Cr₃Si lay about 0.1 to 0.2 eV per atom above measured ones, but those of Pt's alloys with Cr or Fe (CrPt₃, FePt, FePt₃ and Fe₃Pt) lay about as far below."], "values": {"mixing_energy_meV_per_atom": 38.4, "interaction_parameter_eV_per_shared_site": 0.308, "formation_energy_eV_per_atom": -0.582, "net_spin_moment_μB_per_atom": 0.0, "mean_sizes_of_spin_moments_in_atomic_spheres_μB": {"Y": 0.17, "Zr": 0.15, "Fe": 2.4}, "density_g_per_cm3": 6.03, "volume_Å3_per_atom": 25.6, "volume_above_vegards_law_percent": -0.1}, "structure": {"cell": {"a": 8.096, "c": 4.059}, "sites": [[{"Y": 0.75, "Zr": 0.25}, "3f", 0.4023, 0, 0], [{"Y": 0.75, "Zr": 0.25}, "3g", 0.7614, 0, 0.5], ["Fe", "1a", 0, 0, 0], ["Sb", "2d", "1/3", "2/3", 0.5]], "relaxed_in": "r²SCAN+rVV10", "starting_structure": "one between the relaxed Y6FeSb2 and Zr6FeSb2, both begun in the structure of Y6FeSb2, which is a measured one from the Crystallography Open Database"}, "ground_state": {"method": "r²SCAN+rVV10", "program": "dft", "energy_above_hull_meV_per_atom": 113}, "notes_on_the_results": {"notes": ["Among measured and predicted phases the hull is of Y5Sb3 (P6_3/mcm), ZrFe2 (Fd-3m), Y and Zr, and lies 75 meV per atom below the end members in this structure, from which the mixing energy is taken.", "The mixing energy takes the end members on the cell's own k-points, and would be 38.6 meV per atom with them on their usual meshes. In our tests on small cells of metals, the k-points left errors of up to 4 meV per atom in the mixing energy.", "The cell's spins were started in the antiferromagnetic order that was found for Y6FeSb2. No other start was tried, so a lower state may exist, and a real alloy's spins may be disordered. The mixing energy is taken from each end member's own lowest state, which for Zr6FeSb2 is antiferromagnetic.", "The structure is the supercell's average, in Y6FeSb2's symmetry, and the atoms lie up to 0.36 Å from its sites. A learned potential took the relaxation's first steps, and DFT finished it.", "The formation energy is relative to hcp Y (ferromagnetic in r²SCAN+rVV10, unlike the real metal; the moments lower that metal by about 40 meV per Y atom), ω-Zr (lower in r²SCAN+rVV10 than its usual form), ferromagnetic bcc Fe and rhombohedral Sb."]}, "run_times": {"this_property": ["r²SCAN+rVV10 single point, 3 runs (9 atoms): from 18 s (250 k-points, light settings) to 52 s (250 k-points, spin-polarised, light settings) on 4 vCPUs (AMD EPYC), summing to 97 s.", "r²SCAN+rVV10 single point, 8 runs (spin-polarised): from 19 s (9 atoms, 360 k-points, light settings) to 4.3 min (36 atoms, 120 k-points, light settings) on 16 vCPUs (AMD EPYC), summing to 13 min.", "r²SCAN+rVV10 relaxation, 3 runs (spin-polarised): from 30 s (9 atoms, 225 k-points, 5 steps) to 5.2 min (36 atoms, 42 k-points, 7 steps) on 16 vCPUs (AMD EPYC), summing to 7.9 min.", "r²SCAN+rVV10 single point, 2 runs (18 atoms, spin-polarised, light settings): 26 s (5×5×5 k-mesh) and 62 s (180 k-points) on 16 vCPUs (AMD EPYC).", "r²SCAN+rVV10 single point (36 atoms, 120 k-points, spin-polarised, light settings): 10 min on 32 vCPUs (Intel Xeon).", "r²SCAN+rVV10 single point with band energies (36 atoms, 144 k-points, bands at 66 k-points, spin-polarised): 9.9 min on 16 vCPUs (AMD EPYC).", "r²SCAN+rVV10 single point with density of states (36 atoms, 24 k-points, 192-point k-mesh for the density of states, spin-polarised): 3.5 min on 16 vCPUs (AMD EPYC).", "r²SCAN+rVV10+SOC single point with density of states, with its SCF unconverged (36 atoms, 24 k-points, 192-point k-mesh for the density of states): 67 min on 16 vCPUs (AMD EPYC).", "r²SCAN+rVV10+SOC single point with density of states (36 atoms, 24 k-points, 192-point k-mesh for the density of states): 93 min on 32 vCPUs (AMD EPYC).", "The learned potential PET-OMat, first guess at the structure, which DFT may not use (9 atoms): 8 s on 4 vCPUs (Intel Xeon).", "r²SCAN+rVV10 single point, 6 runs (9 atoms): from 18 s (275 k-points, light settings) to 38 s (396 k-points, spin-polarised, light settings) on 4 vCPUs (Intel Xeon), summing to 3.0 min.", "r²SCAN+rVV10 single point, 17 runs (spin-polarised): from 8 s (9 atoms, 576 k-points, light settings) to 8.6 min (36 atoms, 96 k-points) on 16 vCPUs, summing to 25 min.", "r²SCAN+rVV10 relaxation, 2 runs (spin-polarised): 13 s (9 atoms, 250 k-points, 5 steps) and 27 min (36 atoms, 42 k-points, 8 steps) on 16 vCPUs.", "r²SCAN+rVV10 single point with band energies (18 atoms, 336 k-points, bands at 128 k-points, spin-polarised): 68 s on 16 vCPUs (AMD EPYC).", "The learned potential PET-OMat, relaxations of the shaken end members, with the choice of their supercell (36 atoms): 35 s on 4 vCPUs (Intel Xeon).", "icet and the learned potential PET-OMat, search for a special quasirandom structure, and its relaxation to start DFT from (36 atoms): 36 s on 4 vCPUs (Intel Xeon).", "Together these used 97 vCPU-hours.", "Of these, the runs added for a random alloy's supercell (methods run: r²SCAN+rVV10, a learned potential) used 28 vCPU-hours.", "A calculation may also rest on runs that weren't added for it.", "Its runs, timed or not, include those on its pure end members."]}}